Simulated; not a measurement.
{"formula": "UIrAl", "space_group": "P-62m", "property": "Bader charges", "method": {"name": "r²SCAN, with Bader's analysis of the density", "program": "our DFT code", "known_error": "In our tests on over 100 crystals, our DFT code's and VASP's mean charges of an element differed by 0.01 e in the median, and by about 0.3 e at most, in perchlorates, where our DFT code's match a calculation with all the electrons."}, "notes": ["Sites are numbered by element in the order of the structure's list, and are given only where an element's atoms differ by 0.05 e or more.", "A Bader charge is not an oxidation state: in a salt it's usually smaller, and in an alloy it also counts how the atoms share the space.", "Our own script averages the atoms' charges, and gives any maximum of the density on a bond between two like atoms of a non-metal or metalloid to those atoms.", "Electrons between the atoms, as in an electride, count as an atom's unless the density has a maximum there.", "The values leave out spin–orbit coupling.", "The remaining notes are on the crystal's structure and ground state.", "A partly filled 5f shell has several states in r²SCAN, and a calculation can end in one that is up to 0.1 eV per atom above the lowest, with another gap and another ranking of the magnetic orders. In our tests, r²SCAN's volumes for metals with moments on uranium ran from 4% too small to 7% too large.", "DFT can miss strong correlation in the 5f bands of uranium, so the real states at the Fermi level may be quite different.", "r²SCAN can give a metal moments that are too large, or that the real one lacks, and can choose the wrong order."], "caution": "The crystal's structure or ground state is in some doubt; see the notes after the results.", "values": {"mean_charges_e": {"U": 1.42, "Ir": -2.97, "Al": 1.55}, "charges_of_unlike_sites_e": {"Ir1": -3.91, "Ir2": -2.5}, "mean_basin_volumes_Å3": {"U": 19.8, "Ir": 28.8, "Al": 8.3}}, "structure": {"cell": {"a": 6.958, "c": 4.073}, "sites": [["U", "3f", 0.4256, 0, 0], ["Ir", "1a", 0, 0, 0], ["Ir", "2d", "1/3", "2/3", 0.5], ["Al", "3g", 0.7665, 0, 0.5]], "relaxed_in": "r²SCAN", "starting_structure": "a calculated one from the Materials Project"}, "ground_state": {"method": "r²SCAN", "program": "our DFT code", "energy_above_hull_meV_per_atom": 0, "magnetic_order": "antiferromagnetic"}, "notes_on_the_results": {"notes": ["The remaining notes are on the crystal's structure and ground state.", "The ground state's moments on uranium are the spins alone, without the orbital moments that spin–orbit coupling brings. The real moments on uranium, and their order, may be quite different, and in many such metals they vanish.", "In its magnetic order, a distortion shifts atoms by up to 0.02 Å, which is averaged out in the structure that is given."]}, "run_times": {"this_property": ["Our DFT code, r²SCAN single point with Bader charges (18 atoms, 384 k-points, spin-polarised): 2.7 min on 16 vCPUs (AMD EPYC)."]}}